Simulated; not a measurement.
{"formula": "CaCu3MnRu3O12", "space_group": "R-3", "property": "band gap", "method": {"name": "HSE06, without phonons or spin–orbit coupling", "program": "dft", "known_error": "In our tests on 44 magnetic insulators of 3d metals, HSE06 missed the measured gap, mostly an edge of absorption, by 0.7 eV on average, and was usually too wide."}, "notes": ["The least direct gap is taken within one spin.", "HSE06's band edges were sought on its k-mesh, at points where the ground state's bands lie at or near their edges, and where its own levels pointed to a narrower gap. So a place that symmetry doesn't fix is usually taken from those bands, and is only rough.", "An atomic sphere holds only a third to three quarters of a 4d or 5d ion's spin.", "Coordinates of k are in the reciprocal axes of the conventional cell.", "The remaining notes are on the crystal's structure and ground state.", "r²SCAN binds monovalent Cu in oxides too weakly against divalent Cu and the metal, by about 0.1 eV for each Cu atom in our test against measurement. So it makes Cu₂O unstable against CuO and Cu, though the real one is stable.", "r²SCAN+U can choose the wrong magnetic order, or give one to a crystal that really has none."], "caution": "Some of these results are doubtful; see the notes after them.", "values": {"band_gap_eV": 0.31, "gap_type": "indirect", "valence_top_at": "zone-boundary point k = (0.5, 0.5, 0)", "conduction_bottom_at": "zone-boundary point k = (0, 1, 0.5)", "least_direct_gap_eV": 0.44, "least_direct_gap_at": "near k = (0.57, −0.31, 0.34)", "sizes_of_the_largest_moments_within_atomic_spheres_μB": {"Mn": 3.5, "Ru": 1.44, "Cu": 0.68}}, "structure": {"cell": {"a": 10.477, "c": 6.431}, "sites": [["Ca", "3a", 0, 0, 0], ["Cu", "9e", 0.5, 0, 0], ["Mn", "3b", 0, 0, 0.5], ["Ru", "9d", 0.5, 0, 0.5], ["O", "18f", 0.0145, 0.1642, 0.6832], ["O", "18f", 0.0451, 0.2618, 0.0899]], "relaxed_in": "r²SCAN+U (U = 1.7 eV on Mn)", "starting_structure": "a calculated one from the Materials Project"}, "ground_state": {"method": "r²SCAN+U", "program": "dft", "energy_above_hull_meV_per_atom": 11, "band_gap_eV": 0.0, "magnetic_order": "ferrimagnetic", "kind_of_order_is_decided_in_this_method": false}, "notes_on_the_results": {"notes": ["Both edges belong to the spin of the positive moments.", "HSE06 can hold up moments and open a false gap in a compound of a 4d or 5d metal that is really a metal, as many ruthenates and molybdates are.", "The remaining notes are on the crystal's structure and ground state.", "The crystal comes out as a metal with its U, which suits insulators: a U favours moments, and an order of charges or orbitals that would open a gap can be missed.", "The ground state leaves out spin–orbit coupling, which is strong on Ru, and can change or remove the moments, and with them the order and any gap."]}, "run_times": {"this_property": ["HSE06 single point with band energies, 7 runs (20 atoms, 100 k-points, spin-polarised): from 3.1 min (bands at 8 k-points) to 5.9 min (bands at 17 k-points) on 16 vCPUs, summing to 30 min.", "PBEsol+U single point, 6 runs (20 atoms, 18 k-points, spin-polarised): 23 to 39 s each on 4 vCPUs (Intel Xeon), summing to 3.4 min.", "PBEsol+U search for the lowest filling of the orbitals (20 atoms, 18 k-points, spin-polarised, light settings): 4.5 min on 4 vCPUs (Intel Xeon).", "Together these used 8.4 vCPU-hours."]}}